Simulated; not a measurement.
{"formula": "NaRhZrO4", "space_group": "Imma", "property": "point defect", "of": {"defect": "interstitial Zr"}, "method": {"name": "HSE06 supercell at one k-point, with the atoms held where r²SCAN left them after a search in PBEsol, and corrected for its size", "program": "VASP 6.6.1, with our DFT code for the band gap and the permittivities, and pydefect 0.10.1 for the correction"}, "notes": ["Charges from +4 to +2 were calculated, in a supercell of 84 atoms whose images lie 10.7 Å apart. There, at one mean-value k-point, away from Γ, VASP relaxed eight defect structures with PBEsol, and then, with r²SCAN, the best at each charge that the defect held. A relaxation stops, often at its first step in the second functional, once it is predicted to gain under 4 meV more in the first or 8 meV in the second, and that gain is counted. One that runs out of steps may have up to 50 meV left. The size correction (after Kumagai and Oba) uses a static permittivity of 17 to 20 by axis.", "Each charge's spin was chosen at a k-point that splits degenerate levels, and in PBEsol unless another came close there, so a higher one may be the true one. Only its likeliest places were calculated, so a lower one may have been missed. Only the nearest neighbours are listed, so longer bonds may be left out.", "In such a compound of Rh, HSE06's gap may be too wide as well as too narrow, and the levels' depths err with it.", "The remaining notes are on the crystal's structure and ground state.", "In our tests on compounds of Rh, Ir, Pd, Pt or Au with oxygen or a halogen, the gap in r²SCAN was typically 30 to 50% narrower than HSE06's, which may itself be too wide."], "caution": "Some of these results are doubtful; see the notes after them.", "structure": {"cell": {"a": 6.469, "b": 6.528, "c": 8.451}, "sites": [["Na", "4e", 0, 0.25, 0.6178], ["Rh", "4c", 0.25, 0.25, 0.25], ["Zr", "4a", 0, 0, 0], ["O", "8h", 0, 0.0485, 0.2469], ["O", "8i", 0.2067, 0.25, 0.0043]], "relaxed_in": "r²SCAN", "starting_structure": "a calculated one from the Alexandria database"}, "values": {"host_band_gap_eV": 3.08, "stable_charges": null, "transition_levels": [{"charges": "+4/+3", "above_valence_band_eV": 1.41, "below_conduction_band_eV": 1.67}, {"charges": "+3/+2", "above_valence_band_eV": 1.75, "below_conduction_band_eV": 1.33}, {"charges": "+2/+1", "above_valence_band_eV": null, "below_conduction_band_eV": null}, {"charges": "+1/0", "above_valence_band_eV": null, "below_conduction_band_eV": null}]}, "ground_state": {"method": "r²SCAN", "program": "our DFT code", "energy_above_hull_meV_per_atom": 107, "magnetic_order": "none"}, "notes_on_the_results": {"notes": ["VASP then ran HSE06 on three of the defect's structures and on the perfect cell, with the atoms held. Those are the states that were stable in r²SCAN or might become so, with any other spin that lay lowest in PBEsol but that neither of the two could hold, and the hybrid hasn't tested any other charge. The valence-band top is the perfect cell's highest level, moved by r²SCAN's step from its k-point to the true top, and the gap of 3.1 eV is HSE06's by our DFT code.", "As the Fermi level rises through the gap, the defect's charge seems to go from +4 to +3, then +2, then +1, then 0. (+4/+3) lies 1.41 eV above the valence-band top and 1.67 eV below the conduction-band bottom. (+3/+2) lies 1.75 eV above the valence-band top and 1.33 eV below the conduction-band bottom. (+2/+1) isn't settled: at a charge of +1, its electron might trap itself in so polar a crystal, and no distortion that would trap it was calculated. (+1/0) isn't settled: at a charge of +1, its electron might trap itself in so polar a crystal, and no distortion that would trap it was calculated. It isn't known whether the defect can turn negative.", "Counting from the valence-band top, the study from r²SCAN's energies, in the same gap, has (+4/+3) at 1.45 eV; (+3/+2) at 1.62 eV; (+2/+1) not settled; (+1/0) not settled. Not all of that study's levels are settled.", "At a charge of +4, it has 6 O at 2.10 to 2.20 Å, and 2 Na atoms have moved 1.8 to 2.0 Å away from it. At a charge of +3, with one unpaired electron and 77% of the atoms' spin on one Rh, it has 6 O at 2.04 to 2.30 Å, and 2 Na atoms have moved 1.6 to 2.0 Å away from it. At a charge of +2, it has 6 O at 2.03 to 2.46 Å, and 2 Na atoms have moved 1.6 to 2.1 Å away from it.", "At a charge of +4, +3 and +2 at least one starting structure didn't settle, or rearranged the whole cell, and is left out. Where Zr has a partly filled d or f shell, its levels are less sure, since its structures and spins come from semilocal functionals, and a hybrid too can misplace such a shell."], "on_the_method": {"known_error": "This sort of defect wasn't checked systematically, but donors' levels deeper than 0.1 eV were 0.3 eV from measured ones on average, and anion vacancies' 0.5 eV."}}, "run_times": {"this_property": ["Our DFT code, r²SCAN single point (14 atoms, 4×4×4 k-mesh): 6 s on 4 vCPUs (Intel Xeon).", "Our DFT code, HSE06 single point with band energies (14 atoms, 4×4×4 k-mesh, bands at 4 k-points): 80 s on 16 vCPUs (Intel Xeon).", "Our DFT code, r²SCAN single point with band energies (14 atoms, 5×5×5 k-mesh, bands at 4 k-points): 10 s on 4 vCPUs (Intel Xeon).", "Our DFT code, r²SCAN DFPT Γ-point phonons, permittivity and Born charges with their ground state (14 atoms, 96 k-points, further k-points of its own for the field's response): 65 s on 16 vCPUs (Intel Xeon).", "pydefect, finite-size charge corrections, 14 runs: 2 to 3 s each on 4 vCPUs (AMD EPYC), summing to 33 s.", "Its runs, timed or not, include those on the perfect crystal, and the semilocal search for the defect's structures."]}}